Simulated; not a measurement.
{"formula": "CoVO3", "space_group": "P-1", "property": "lattice thermal conductivity", "of": {"temperature_K": 300}, "method": {"name": "the phonons' Boltzmann equation with three-phonon, four-phonon and isotope scattering but none by spins, and wave-like tunnelling between branches, on forces from r²SCAN+U", "program": "The DFT code, phono3py 4.13 and FourPhonon 1.3, with our own scripts for the force constants", "known_error": "In our test of r²SCAN near 300 K on 44 crystals that are bonded in three dimensions, it lay typically 13% above single crystals' measured values and 50% above polycrystals', and one in ten was off by a factor of 2. None of those was a metal or a magnet, or held hydrogen."}, "notes": ["The crystal is taken as perfectly ordered, and any mixing of its elements on one kind of site, as in a solid solution, would usually lower the conductivity, and greatly if their masses differ widely.", "The conductivity is a mean over directions, for the perfect lattice as it is at 0 K, whether or not that survives to this temperature.", "The force constants were fitted to the forces in 70 randomly displaced supercells, with Born charges found by perturbation theory with PBEsol+U, on the crystal as relaxed in that, with a U of 3.32 eV on Co and 2.4 eV on V.", "The forces are those of the antiferromagnetic state that was calculated, at 0 K. Heat that the spins carry is left out, and so is their scattering of phonons. That scattering would lower the lattice's part, above all where the spins are disordered. In our test at 300 K, MnF₂, MnO and MnTe, and NiO and Fe₂O₃ with a U, came out at 0.7 to 1.4 times their measured conductivities, but Cr₂O₃ at 3.4 times.", "The strongest bonds set the cubic forces' share, which says little of a loosely held atom.", "The carriers' medians are weighted by the heat that each mode carries, and that of the free path needn't be the product of the other two. These medians follow whichever modes still carry the heat, so more scattering can raise them.", "Branches are counted from the lowest at each wavevector.", "The phonons' mesh has 891 wavevectors, and a listed mode's share of the heat is that of all its equivalent wavevectors together. The modes nearest Γ also stand for the longer waves that the mesh misses, so their shares, and those of the lowest frequencies, depend on the mesh.", "Tunnelling between branches is in the conductivity, and is left out of the shares of the heat and of the medians.", "An element's sites are numbered in the order in which the structure lists them.", "The heat capacity and the diffusivity too are the vibrations' alone.", "Wavevectors q are in the reciprocal axes of the conventional cell.", "The remaining notes are on the crystal's structure and ground state.", "In our tests on oxides, the gap in r²SCAN with a U missed measured ones by 0.5 eV on average, and was about as often too wide as too narrow.", "r²SCAN+U can choose the wrong magnetic order, or give one to a crystal that really has none."], "values": {"conductivity_W_per_m_K": 9.7, "conductivity_by_axis_W_per_m_K": {"a": 11, "b": 9.9, "c": 9.3}, "principal_conductivities_W_per_m_K": [8.7, 9.1, 11], "isotopically_pure_conductivity_W_per_m_K": 9.7, "conductivity_in_100_nm_grains_W_per_m_K": 6.2, "conductivity_by_axis_within_one_100_nm_grain_W_per_m_K": {"a": 6.9, "b": 6.6, "c": 5.9}, "frequency_below_which_heat_is_carried_in_100_nm_grains_cm-1": {"50%": 109, "90%": 269}, "percent_of_heat_by_the_lowest_three_branches_in_100_nm_grains": 70, "lattice_thermal_diffusivity_mm2_per_s": 3.1, "isochoric_heat_capacity_MJ_per_m3_K": 3.13, "heat_carriers": {"median_free_path_nm": 41, "median_speed_km_per_s": 3.7, "median_lifetime_ps": 8.8, "percent_of_heat_capacity_that_carries_half_the_heat": 0.69}, "frequency_below_which_heat_is_carried_cm-1": {"50%": 82, "90%": 223}, "percent_of_heat_by_frequency_cm-1": {"0 to 50": 18, "50 to 100": 42, "100 to 150": 20, "150 to 200": 7, "200 to 250": 5, "250 to 300": 2, "300 to 350": 1, "over 350": 4}, "percent_of_heat_by_branch": {"1": 20, "2": 32, "3": 28, "4": 2, "5": 2, "6": 3, "7 to 30": 13}, "modes_that_carry_the_most_heat": [{"branch": 3, "at": "q = (0, 0, 1/9)", "equivalent_wavevectors": 2, "frequency_cm-1": 57, "speed_km_per_s": 7.0, "lifetime_ps": 47, "percent_of_heat": 4.2}, {"branch": 3, "at": "q = (1/11, 0, 0)", "equivalent_wavevectors": 2, "frequency_cm-1": 59, "speed_km_per_s": 8.0, "lifetime_ps": 35, "percent_of_heat": 3.7}, {"branch": 2, "at": "q = (1/11, 0, −1/9)", "equivalent_wavevectors": 2, "frequency_cm-1": 39, "speed_km_per_s": 4.1, "lifetime_ps": 87, "percent_of_heat": 2.5}, {"branch": 3, "at": "q = (1/11, 1/9, 0)", "equivalent_wavevectors": 2, "frequency_cm-1": 66, "speed_km_per_s": 7.7, "lifetime_ps": 21, "percent_of_heat": 2.3}, {"branch": 3, "at": "q = (1/11, 1/9, 1/9)", "equivalent_wavevectors": 2, "frequency_cm-1": 71, "speed_km_per_s": 7.6, "lifetime_ps": 21, "percent_of_heat": 2.1}, {"branch": 2, "at": "q = (0, 1/9, 0)", "equivalent_wavevectors": 2, "frequency_cm-1": 41, "speed_km_per_s": 4.1, "lifetime_ps": 60, "percent_of_heat": 1.7}, {"branch": 3, "at": "q = (0, 1/9, 1/9)", "equivalent_wavevectors": 2, "frequency_cm-1": 64, "speed_km_per_s": 7.1, "lifetime_ps": 18, "percent_of_heat": 1.7}, {"branch": 2, "at": "q = (1/11, 1/9, 1/9)", "equivalent_wavevectors": 2, "frequency_cm-1": 38, "speed_km_per_s": 4.0, "lifetime_ps": 55, "percent_of_heat": 1.5}], "heat_capacity_weighted_anharmonic_linewidth_percent_of_frequency": 2.1, "cubic_forces_at_classical_thermal_displacements_percent_of_harmonic": 15, "four_phonon_percent_of_heat_carrying_phonons_scattering": 6, "tunnelling_percent_of_conductivity": 4}, "structure": {"cell": {"a": 4.921, "b": 5.04, "c": 5.415, "alpha": 62.44, "beta": 89.76, "gamma": 61.56}, "sites": [["Co", "2i", 0.15, 0.2125, 0.4296], ["V", "2i", 0.3553, 0.7841, 0.0524], ["O", "2i", 0.0739, 0.711, 0.2341], ["O", "2i", 0.2696, 0.6686, 0.7652], ["O", "2i", 0.4647, 0.9857, 0.2386]], "relaxed_in": "r²SCAN+U (U = 2.3 eV on Co and 1 eV on V)", "starting_structure": "a calculated one from the Materials Project"}, "ground_state": {"method": "r²SCAN+U", "program": "dft", "energy_above_hull_meV_per_atom": 15, "magnetic_order": "antiferromagnetic"}, "notes_on_the_results": {"notes": ["The direction of the lowest principal value lies 16° from the normal to a and c.", "The conductivity would be 6% higher without four-phonon scattering, and unchanged in the relaxation-time approximation.", "Our own correction for the longest sound waves, which phono3py's mesh samples poorly, gives 15% of the conductivity.", "The grains' walls are taken to scatter every phonon. The conductivity in grains includes 0.42 W/(m K) of tunnelling, which was calculated again with the walls' scattering added to the modes' widths. The values by axis within one grain include tunnelling.", "Tunnelling isn't calculated again for the mean values without four-phonon scattering and with one isotope of each element, but is held at 0.41 W/(m K).", "By the fitted force constants, the lowest optical mode at Γ is 158 cm⁻¹, with 86% of its kinetic energy on Co and 10% on V; and the lowest mode of the waves that double the cell, at q = (0, 0, 1/2), is 109 cm⁻¹, with 53% of its kinetic energy on V, 32% on O (13% on O2) and 15% on Co. A mode can be low because its atoms are heavy, so these shares needn't show which atom is held most loosely.", "A separate calculation of its harmonic spectrum, by frozen waves, found no imaginary mode at its own wavevectors."]}, "run_times": {"this_property": ["Drawing of randomly displaced supercells: 3 s on 4 vCPUs (AMD EPYC).", "r²SCAN+U single point, 74 runs (spin-polarised): from 30 s (60 atoms, 2×2×2 k-mesh) to 4.0 min (100 atoms, 18 k-points) on 16 vCPUs, summing to 1.7 h.", "PBEsol+U single point, 4 runs (20 atoms, spin-polarised): from 11 s (32 k-points, light settings) to 26 s (48 k-points) on 4 vCPUs (AMD EPYC), summing to 64 s.", "PBEsol+U single point (20 atoms, 224 k-points, spin-polarised): 22 s on 16 vCPUs (AMD EPYC).", "PBEsol+U search for the lowest filling of the orbitals, 2 runs (20 atoms, 18 k-points, spin-polarised, light settings): 9 to 79 s each on 4 vCPUs (AMD EPYC).", "PBEsol+U relaxation (20 atoms, 48 k-points, spin-polarised, 10 steps): 15 s on 16 vCPUs (AMD EPYC).", "PBEsol+U single point with band energies, 3 runs (20 atoms, 224 k-points, spin-polarised): from 22 s (bands at 45 k-points) to 30 s (bands at 178 k-points) on 16 vCPUs (AMD EPYC), summing to 78 s.", "PBEsol+U DFPT permittivity and Born charges with their ground state (20 atoms, 120 k-points, further k-points of its own for the field's response, spin-polarised): 3.4 min on 16 vCPUs (AMD EPYC).", "phono3py and FourPhonon, phonon Boltzmann transport with three-phonon scattering and randomly sampled four-phonon processes, after a fit of force constants to given forces (10 atoms, 891 three-phonon q-points): 11 min on 16 vCPUs (AMD EPYC).", "Together these used 31 vCPU-hours."]}}